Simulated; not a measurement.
{"formula": "ZnAl2(SeO3)4", "space_group": "Pc", "property": "spin–orbit splittings at the band edges", "method": {"name": "r²SCAN with spin–orbit coupling", "program": "dft", "known_error": "In our tests on 11 semiconductors with no atom heavier than tellurium, r²SCAN's split-off energies were typically 5% under the measured ones (in Carrier and Wei, arXiv:cond-mat/0403409), while its gaps are usually too narrow, and its spin splittings have had only one test against measurement (Sakano et al., arXiv:1205.3005)."}, "notes": ["The bands, and so the gap, were made self-consistent with spin–orbit coupling, with no atom moved.", "Coordinates of k are in the reciprocal axes of the conventional cell.", "The remaining notes are on the crystal's structure and ground state.", "The gap in r²SCAN is typically 20 to 30% too narrow, by our tests."], "values": {"r²SCAN_gap_without_the_coupling_eV": 4.38, "r²SCAN_gap_with_the_coupling_eV": 4.37, "valence_top_at": "near k = (0, 0, 0.33)", "conduction_bottom_at": "near k = (0.42, 0, 0.08)", "valence_spin_splitting_meV": 0, "conduction_spin_splitting_meV": 10, "conduction_spin_splitting_coefficient_α_eV_Å": 0.06}, "structure": {"cell": {"a": 8.008, "b": 7.827, "c": 7.887, "beta": 91.44}, "sites": [["Zn", "2a", -0.0015, 0.1049, 0.0012], ["Al", "2a", 0.1622, 0.2548, 0.408], ["Al", "2a", 0.6544, 0.2438, 0.9009], ["Se", "2a", 0.3464, 0.0698, 0.1099], ["Se", "2a", 0.4785, 0.4388, 0.5766], ["Se", "2a", 0.7424, 0.1787, 0.3272], ["Se", "2a", 0.9748, 0.4143, 0.7072], ["O", "2a", 0.0649, 0.4659, 0.362], ["O", "2a", 0.1388, 0.2977, 0.6415], ["O", "2a", 0.1773, 0.1942, 0.1743], ["O", "2a", 0.2219, 0.0198, 0.4524], ["O", "2a", 0.385, 0.3228, 0.4154], ["O", "2a", 0.4447, 0.2188, -0.001], ["O", "2a", 0.5861, 0.2779, 0.6753], ["O", "2a", 0.64, 0.4718, 0.9674], ["O", "2a", 0.6455, 0.0059, 0.8563], ["O", "2a", 0.7872, 0.1732, 0.1135], ["O", "2a", 0.8857, 0.2595, 0.8345], ["O", "2a", 0.9397, 0.1331, 0.4091]], "relaxed_in": "r²SCAN", "starting_structure": "a guess, made by putting other elements into another crystal's structure, and relaxing or resizing it with learned potentials"}, "ground_state": {"method": "r²SCAN", "program": "dft", "energy_above_hull_meV_per_atom": 2, "magnetic_order": "none"}, "notes_on_the_results": {"notes": ["Without the coupling, neither edge is a threefold level that lies clear of the other bands, so no split-off energy is given.", "Spins at the valence edge: the band's two branches lie within 1 meV of each other. The edge lies 0.133 Å⁻¹ from the zone-boundary point k = (0, 0, 0.5), where time reversal makes them meet, and 9.1 meV higher than the band there. That is more than the splitting, so the edge has been moved by something else, and no linear coefficient describes it.", "Spins at the conduction edge: the band's two branches lie 10 meV apart. The edge lies 0.092 Å⁻¹ from the zone-boundary point k = (0.5, 0, 0), where time reversal makes them meet, and 2.0 meV lower than the band there. Near that point they part by 2αk, with a linear coefficient α of 0.06 eV Å roughly along [3 0 −2], under 0.05 along [0 1 0], and next to nothing at right angles to both. The spins mix Rashba's pattern with Dresselhaus's. Their component along any one axis makes up at most 72% of their squared length, with each direction of k weighted by its splitting squared. Rashba's pattern makes up 72% of the spins' squared length, with the same weights."]}, "run_times": {"this_property": ["r²SCAN+SOC single point with band energies (38 atoms, 3×3×3 k-mesh, with a search for the band edges over many further k-points): 3.3 min on 16 vCPUs (AMD EPYC)."]}}